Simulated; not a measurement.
{"formula": "MgMn2O4", "space_group": "Cm", "property": "surface energy and band edges", "of": {"face": "(1 1 -1)", "terminations": ["Mn, with 2 O at 0.78 Å beneath it as cut", "Mn2O4, with Mg at 1.16 Å beneath it as cut"]}, "method": {"name": "r²SCAN+U (U = 1.7 eV on Mn) on a slab", "program": "dft"}, "notes": ["The cut breaks 14.1 Mn–O (1.94 to 2.20 Å) and 2.8 Mg–O (2.09 Å) bonds per nm², for the two new faces together.", "The slab's two sides differ, so its energy and stress are their means, and any pair of numbers is in the order of the terminations.", "The slab is bare and stoichiometric. A learned potential (PET-OMat) chose its cut and starting positions, from which r²SCAN+U relaxed it, with its middle held.", "The remaining notes are on the crystal's structure and ground state.", "In our tests on oxides, the gap in r²SCAN with a U missed measured ones by 0.5 eV on average, and was about as often too wide as too narrow.", "r²SCAN+U can choose the wrong magnetic order, or give one to a crystal that really has none."], "caution": "Some of these results are doubtful; see the notes after them.", "structure": {"cell": {"a": 10.19, "b": 6.014, "c": 6.002, "beta": 125.16}, "sites": [["Mg", "2a", 0, 0, 0], ["Mg", "2a", 0.3756, 0, 0.6034], ["Mn", "2a", -0.0001, 0, 0.5021], ["Mn", "2a", 0.6223, 0, 0.3965], ["Mn", "4b", 0.2491, 0.2497, 0.0013], ["O", "2a", 0.2278, 0, 0.714], ["O", "2a", 0.2447, 0, 0.2005], ["O", "2a", 0.7564, 0, 0.8075], ["O", "2a", 0.773, 0, 0.2867], ["O", "4b", 0.0136, 0.2249, 0.7494], ["O", "4b", 0.4838, 0.2796, 0.2508]], "relaxed_in": "r²SCAN+U (U = 1.7 eV on Mn)", "starting_structure": "a calculated one from the Alexandria database", "slab": {"atoms": 140, "thickness_A": 21.2, "surface_cell": {"a": 5.98, "b": 11.83, "gamma": 91.1}}}, "values": {"mean_surface_energy_J_per_m2": null, "ionisation_energy_eV": null, "electron_affinity_eV": null}, "ground_state": {"method": "r²SCAN+U", "program": "dft", "energy_above_hull_meV_per_atom": 18, "magnetic_order": "antiferromagnetic"}, "notes_on_the_results": {"notes": ["The slab, or the cell that it's set against, may not have kept the crystal's state of spins and orbitals, since the slab has under a quarter of that cell's gap. So its figures are unreliable, and none is given as a value.", "In the slab's middle, the orbitals that have a U started from the crystal's own filling. Near its faces they went on from a thinner slab's, which had started from that too. The free atoms were slightly shaken. Some or all of the outer Mn ions ended in another filling than the crystal's. The outer ions' other fillings weren't searched, and one may lie lower.", "The remaining notes are on the crystal's structure and ground state.", "The crystal lies 18 meV per atom above another structure of this formula, a measured one (COD 1528844) in space group I4_1/amd."], "on_the_method": {"known_error": "None applies, since it gives no value."}}, "run_times": {"this_property": ["The learned potential PET-OMat, first guess at the structure, which DFT may not use (28 atoms): 10 s on 4 vCPUs (Intel Xeon).", "The learned potential PET-OMat, screening and relaxations of candidate slabs, 4 runs: from 2.5 min (at most 96 atoms, 1 face) to 5.3 min (at most 200 atoms, 6 faces) on 16 vCPUs (AMD EPYC), summing to 16 min.", "r²SCAN+U single point, 30 runs (spin-polarised): from 26 s (28 atoms, 120 k-points) to 26 min (84 atoms, 60 k-points, cell with vacuum) on 16 vCPUs, summing to 3.5 h.", "r²SCAN+U single point, 10 runs (140 atoms, spin-polarised, cell with vacuum): from 11 min (60 k-points) to 38 min (50 k-points) on 32 vCPUs, summing to 3.9 h.", "r²SCAN+U relaxation in a fixed cell, 19 runs (spin-polarised): from 1.8 min (28 atoms, 105 k-points, 7 steps) to 22 min (140 atoms, 12 k-points, cell with vacuum, 7 steps) on 16 vCPUs, summing to 2.6 h.", "r²SCAN+U relaxation in a fixed cell, 3 runs (140 atoms, spin-polarised, cell with vacuum): from 22 min (18 k-points, 13 steps) to 34 min (28 k-points, 8 steps) on 32 vCPUs (Intel Xeon), summing to 87 min.", "HSE06 single point with band energies (28 atoms, 24 k-points, bands at 1 k-point, spin-polarised): 64 s on 16 vCPUs (AMD EPYC).", "r²SCAN+U single point with band energies (28 atoms, 24 k-points, bands at 1 k-point, spin-polarised): 40 s on 4 vCPUs (Intel Xeon).", "r²SCAN+U single point with band energies, 5 runs (spin-polarised): from 24 s (28 atoms, 64 k-points, bands at 1 k-point) to 35 min (140 atoms, 15 k-points, bands at 22 k-points, cell with vacuum) on 16 vCPUs, summing to 89 min.", "r²SCAN+U single point with band energies, 2 runs (140 atoms, spin-polarised, cell with vacuum): 17 min (45 k-points, bands at 17 k-points) and 31 min (60 k-points, bands at 22 k-points) on 32 vCPUs (Intel Xeon).", "HSE06 single point, unfinished, 2 runs (84 atoms, 8 k-points, spin-polarised, cell with vacuum): 13 h each on 32 vCPUs (Intel Xeon).", "HSE06 single point, 4 runs (84 atoms, 6 k-points, spin-polarised, cell with vacuum): 64 min to 3.0 h each on 32 vCPUs, summing to 8.9 h.", "Together these used 1407 vCPU-hours.", "These runs were for 7 cuts of its faces together."]}}